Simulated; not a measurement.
{"formula": "ZnWO4", "space_group": "P2/c", "property": "the optical frequencies, with the atoms that move in each", "method": {"name": "lattice dynamics at Γ, starting from the crystal as relaxed in r²SCAN+D4", "program": "our DFT code", "run_in": "r²SCAN+D4", "as_run": ["Our DFT code calculated the vibrations at Γ from displacements in r²SCAN+D4, for the relaxed crystal."], "in_general": "The harmonic frequencies at the zone centre of the primitive cell are calculated in the ground state's own method and magnetic order, for a metal or an insulator. They leave out the longitudinal shift, anharmonicity and the rest of the zone, so they can't show that a crystal is stable. Against 15 or more crystals' measurements, r²SCAN's and HSE06's highest frequency was typically 2 or 3% off, more if soft. Our DFT code gives the force constants, or VASP the forces on displaced atoms, from which our own scripts take them. The scripts impose the crystal's symmetry and the acoustic sum rule, and find the modes."}, "notes": ["Our DFT code calculated the vibrations at Γ from displacements in r²SCAN+D4, for the relaxed crystal."], "structure": {"cell": {"a": 4.661, "b": 5.705, "c": 4.904, "beta": 90.49}, "sites": [["Zn", "2e", 0, 0.1789, 0.25], ["W", "2f", 0.5, 0.6833, 0.25], ["O", "4g", 0.2436, 0.1231, 0.5968], ["O", "4g", 0.2826, 0.3941, 0.0638]], "relaxed_in": "r²SCAN+D4", "starting_structure": "a measured one from the Crystallography Open Database"}, "values": {"lowest_optical_vibration_at_Γ_in_cm⁻¹": 89, "highest_vibration_at_Γ_without_the_longitudinal_shift_in_cm⁻¹": 906}, "notes_on_the_results": {"notes": ["Optical vibrations at Γ in cm⁻¹, each with the element that has the largest share of its kinetic energy: 89 (78% W), 124 (57% Zn), 145 (51% Zn), 148 (74% Zn), 161 (79% Zn), 170 (73% Zn), 181 (75% Zn), 193 (73% O), 198 (50% W), 241 (84% O), 261 (87% O), 278 (40% W), 279 (62% O), 281 (98% O), 319 (98% O), 322 (93% O), 343 (90% O), 345 (98% O), 365 (92% O), 412 (98% O), 435 (100% O), 461 (98% O), 511 (98% O), 516 (96% O), 547 (100% O), 551 (90% O), 663 (96% O), 670 (97% O), 712 (97% O), 760 (89% O), 789 (91% O), 864 (99% O), 906 (97% O). In a polar crystal these are the transverse frequencies.", "Each element's frequency in cm⁻¹, if one of its atoms moved in every primitive cell, all in step, with the other atoms held, as a root mean square over sites and directions: Zn 174, W 254 and O 519. The root mean square of all the frequencies at Γ, with the three acoustic ones as zero, is 442 cm⁻¹."]}, "run_times": {"this_calculation": ["Our DFT code, r²SCAN+D4 finite-difference Γ-point phonons with their ground state (12 atoms, 72 k-points): 63 s on 16 vCPUs (Intel Xeon)."]}}